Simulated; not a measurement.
{"formula": "Sr2Zr7O16", "space_group": "R-3", "property": "orbital make-up of the electronic states", "method": {"name": "r²SCAN, with Löwdin's projections of the states", "program": "our DFT code", "known_error": "In our tests on 61 crystals, our DFT code and VASP agreed within 0.05 eV on a centre and 1 point on a share nine times in ten, but another choice of orbitals often changes a share by 10 to 60% of itself, and typically moves a centre by 0.1 eV, or by 0.3 for an early metal's d and 0.7 for a metal's p."}, "notes": ["Our DFT code projects the states on free atoms' orbitals, made orthogonal by Löwdin's method, and our own script averages over energy, so counts and shares are approximate.", "A shell's centre is the mean energy of the middle 80% of its filled states, over all its element's atoms, and its marks are the means around their 10% and 90% points. Its count includes its share of the bonds, so a formally empty shell has one too.", "What a shell has below the lowest energy that is counted, as in the 2s bands of N, O and F, is left out, so its count can be short.", "Energies are from the valence-band top, and states are counted down to −12 eV. A shell may have gaps between its marks, so its centre is a mean and needn't be a level. Weight in a distant band can pull a mark far out, and the centre too.", "The shares of the highest filled and the lowest empty state are means over any states that are degenerate with them. Those within 0.3 eV can differ, since a flatter band nearby can outweigh that state.", "The rest of the states lies in shells that aren't named, such as most elements' outer s, or in no orbital, as between the atoms. Most metals' empty p shells aren't projected on, so their neighbours' counts and shares take in part of that weight.", "The empty d shell of Sr is projected on for the shares, and not for the counts.", "The d shell of Sr is wide enough to take in part of the neighbours' states, so its weight in the filled states can be too high.", "The remaining notes are on the crystal's structure and ground state.", "The gap in r²SCAN is typically 20 to 30% too narrow, by our tests."], "values": {"filled_shells": {"Zr 4d": {"electrons_per_atom": 1.7, "centre_eV": -3.04, "lower_mark_eV": -4.3, "upper_mark_eV": -1.2}, "O 2p": {"electrons_per_atom": 5.0, "centre_eV": -1.99, "lower_mark_eV": -3.9, "upper_mark_eV": -0.5}}, "shares_within_0.3_eV_of_the_valence_band_top_percent": {"O 2p": 95, "Zr 4d": 2, "Sr 4d": 1, "the rest": 2}, "shares_within_0.3_eV_of_the_conduction_band_bottom_percent": {"Zr 4d": 80, "O 2p": 10, "Sr 4d": 5, "the rest": 4}, "shares_of_the_highest_filled_state_percent": {"O 2p": 97, "Zr 4d": 1, "the rest": 2}, "shares_of_the_lowest_empty_state_percent": {"Zr 4d": 77, "O 2p": 10, "Sr 4d": 8, "the rest": 5}}, "structure": {"cell": {"a": 6.417, "c": 26.834}, "sites": [["Sr", "6c", 0, 0, 0.3335], ["Zr", "3a", 0, 0, 0], ["Zr", "18f", 0.0016, 0.3715, 0.885], ["O", "6c", 0, 0, 0.2368], ["O", "6c", 0, 0, 0.4283], ["O", "18f", 0.0056, 0.2802, 0.9577], ["O", "18f", 0.0134, 0.2898, 0.1367]], "relaxed_in": "r²SCAN", "starting_structure": "a calculated one from the Materials Project"}, "ground_state": {"method": "r²SCAN", "program": "our DFT code", "energy_above_hull_meV_per_atom": 0, "magnetic_order": "none"}, "run_times": {"this_property": ["Our DFT code, r²SCAN single point with density of states, 2 runs (25 atoms, 5×5×5 k-mesh, 10×10×10 k-mesh for the density of states): 36 to 50 s each on 16 vCPUs.", "Of these, the runs added for the analysis of the shells used 9.6 vCPU-minutes.", "Of these, the runs added for the analysis of the band edges used 13 vCPU-minutes."]}}